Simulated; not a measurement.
{"formula": "KHg2UCl6", "space_group": "Fm-3m", "property": "band gap", "method": {"name": "HSE06, without phonons or spin–orbit coupling", "program": "dft", "known_error": "We have no test on such magnets, and in our tests on four magnetic dioxides of actinides HSE06 missed the measured gap by 0.3 eV on average."}, "notes": ["The least direct gap is taken within one spin.", "HSE06's band edges were sought on its k-mesh, at points where the ground state's bands lie at or near their edges, and where its own levels pointed to a narrower gap. So a place that symmetry doesn't fix is usually taken from those bands, and is only rough.", "Spin–orbit coupling, which is left out, splits a partly filled f shell, and may change this gap markedly.", "Coordinates of k are in the reciprocal axes of the conventional cell.", "The remaining notes are on the crystal's structure and ground state.", "The ground state's moments on uranium are the spins alone, without the orbital moments that spin–orbit coupling brings. The real moments on uranium, and their order, may be quite different, or they may vanish.", "r²SCAN+U can choose the wrong magnetic order, or give one to a crystal that really has none."], "caution": "The crystal's structure or ground state is in some doubt; see the notes after the results.", "structure": {"cell": {"a": 11.339}, "sites": [["K", "4a", 0, 0, 0], ["Hg", "8c", 0.25, 0.25, 0.25], ["U", "4b", 0.5, 0.5, 0.5], ["Cl", "24e", 0.2767, 0, 0]], "relaxed_in": "r²SCAN+U (U = 1 eV on uranium)", "starting_structure": "a calculated one from the Alexandria database"}, "values": {"band_gap_eV": 1.81, "gap_type": "between opposite spins", "valence_top_at": "X", "conduction_bottom_at": "L", "least_direct_gap_eV": 1.88, "least_direct_gap_at": "near k = (0.67, 0.67, 0)", "band_gap_with_spin_orbit_eV": null, "sizes_of_the_largest_moments_within_atomic_spheres_μB": {"U": 1.06}}, "ground_state": {"method": "r²SCAN+U", "program": "dft", "energy_above_hull_meV_per_atom": 142, "band_gap_eV": 1.15, "band_gap_with_spin_orbit_eV": 1.03, "magnetic_order": "ferromagnetic", "kind_of_order_is_decided_in_this_method": false}, "notes_on_the_results": {"notes": ["The valence top is in the minority spin, and the conduction bottom in the other.", "HSE06 with spin–orbit coupling isn't set up here for magnets. The change that the coupling makes in r²SCAN+U would leave a gap of 1.69 eV, but what it does to this partly filled shell there needn't hold in HSE06.", "The remaining notes are on the crystal's structure and ground state.", "The magnetic order is undecided, since the lowest states are too close to rank with confidence. The spins lie 8.0 Å or more apart and hardly couple, so they would be paramagnetic at all but the lowest temperatures."]}, "run_times": {"this_property": ["HSE06 single point with band energies, 2 runs (10 atoms, 3×3×3 k-mesh, bands at 3 k-points, spin-polarised): 1.8 to 1.9 min each on 16 vCPUs (Intel Xeon).", "PBEsol+U single point, 2 runs (10 atoms, 2×2×2 k-mesh, spin-polarised): 7 s each on 4 vCPUs (Intel Xeon).", "PBEsol+U search for the lowest filling of the orbitals (10 atoms, 2×2×2 k-mesh, spin-polarised, light settings): 1.7 min on 4 vCPUs (Intel Xeon).", "Together these used 67 vCPU-minutes."]}}